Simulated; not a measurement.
{"subject": "Diffusion of one Co adatom on θ-TaN(0001), with a full layer of NH in the places of the next N", "series": ["Adatoms on θ-TaN(0001), with a full layer of NH in the places of the next N, in which the adatom changes"], "substrate": "The cell has Ta₄₈H₁₂N₄₈ and one adatom, in 10.15 × 10.15 Å at 120°, and is 26.4 Å high. The slab was cut from the bulk crystal, with 7 atomic layers, and Ta outermost on both sides before its top was covered. The lowest 3 are held at the bulk's places. Its lattice constants are r²SCAN+rVV10's. θ-TaN has the structure of WC, and isn't the usual hexagonal phase, ε. Barrier films are mostly cubic or amorphous. The full, ordered layer is an idealised ending. The clean slab was relaxed in each semilocal method, also from one random shake, which found nothing lower by over 0.02 eV.", "method": {"rev-vdW-DF2": "Plane-wave PAW in the DFT code, with a cutoff of 510 eV (the middle of a smooth one), 3 × 3 k-points centred on Γ, Gaussian smearing of 0.15 eV extrapolated to zero, and a dipole correction. Spin is collinear, with a free moment. Each site and saddle is converged to 0.03 eV/Å on DFT's own forces, and each saddle's DFT curvature along its path is negative or nearly zero, unless a doubt says otherwise. Forces had an SCF tolerance of 1e-6 eV an atom, which is looser than the default. Each energy had the default, and the program's search for lower electronic states. In a magnetic slab that search keeps the order of the slab's moments.", "r²SCAN+rVV10": "Converged in the same way in the same cell, with a cutoff of 510 eV. rev-vdW-DF2's points didn't give its barriers, so it had a search of its own, from those paths.", "RPBE": "Converged in the same way in the same cell, with a cutoff of 510 eV. Its points began at rev-vdW-DF2's, and it had no search of its own for other sites or paths.", "search": "The learned potential PET-OMat-S v1.0.0, corrected to this case's 13 rev-vdW-DF2 points, proposed the structures. From 6 unlike places it found 2 sites and traced 2 paths between sites. Exchange with the surface's atoms isn't covered. Every energy here is DFT's, but which sites a saddle joins, and the stability of each point in other directions, rest on that corrected potential. Two uncorrected potentials also relaxed starts on and between the surface's caps, and gave no new low site.", "left_out": "The energies have no zero-point or thermal part, and no spin–orbit coupling. The cell is neutral, and the surface has no defects but those named."}, "known_errors": ["Against 87 measured barriers on flat faces, mostly of metals, r²SCAN+rVV10's median error is 26% (0.08 eV), more often too high than too low, which misses our mark of 20%. Between cases that share an adatom or a substrate and differ by over 0.1 eV, it has the right order in 169 of 186 pairs, with a mean error of 47% of the mean difference. The measurements have errors too, and those of different laboratories sometimes differ severalfold. Only 9 of them aren't on metals (Ge(001), Si(001), TiO2(110), graphene), and there the median error is 31% (0.09 eV), or 26% in PBEsol.", "Against 26 measured adsorption energies of metal atoms, nearly all on metals, r²SCAN+rVV10's median error is 26% (0.53 eV; always guessing the measured median gives 15%), and it binds too strongly in 21. That misses our mark of 10%.", "A harder search from other starts, begun on another potential, was made for 19 random cases of this sort (4 slower ones, on the less symmetric faces above all, had not ended, and may do worse). It changed 1 of 18 barriers by over 0.03 eV (+0.12 eV), and 3 more had a value in only one of the searches. Rearranged structures are only met by chance, and it met one over 0.1 eV below the usual search's lowest in 4 of those cases. In one its lowest site was 0.1 eV (3%) lower.", "Thicker or wider slabs of this sort weren't tried with an adatom."], "meanings": "An adsorption energy is from the clean slab and the free atom, and is negative where the atom binds. A barrier for hopping is the highest saddle on the lowest route that was found from the adatom's lowest site to a copy of it, less that site's energy. A structure counts as rearranged, and not as a site, if an atom of the slab has left its place, or if the adatom lies over 2 Å below where it would touch the slab from above (by covalent radii). Hydrogen isn't counted in that height, and at a site the hydrogens may have turned, and one may have left its atom, by up to 4.2 Å.", "doubts": ["Some of these results are doubtful; see the notes after them."], "energies_eV": {"barrier for hopping, in the easiest direction": {"rev-vdW-DF2": 1.062, "r²SCAN+rVV10": 1.062, "RPBE": 0.914}, "adsorption energy": {"rev-vdW-DF2": -2.914, "r²SCAN+rVV10": -2.953, "RPBE": -1.998}, "adsorption energy in a structure with a surface bond to H opened": {"rev-vdW-DF2": -2.356, "r²SCAN+rVV10": -2.579, "RPBE": -1.747}}, "agreement_between_methods": ["The barrier for hopping spans 0.148 eV among these 3 methods, or 15% of their mean size.", "The adsorption energy spans 0.955 eV among these 3 methods, or 36% of their mean size.", "The adsorption energy in a structure with a surface bond to H opened spans 0.832 eV among these 3 methods, or 37% of their mean size.", "They agree on the sign of each energy that more than one of them gives."], "rates_per_second": {"about": "At 25, 100, 250 and 400 °C, for crossing one copy of that saddle from the site that its barrier counts from, by transition-state theory with no tunnelling or recrossing. Every method takes rev-vdW-DF2's prefactors, which treat the adatom alone, on a held slab, as a quantum harmonic oscillator. The prefactors haven't been checked against measurements, and an error of 0.1 eV in a barrier changes a rate 49-fold at 25 °C and 5.6-fold at 400 °C.", "hopping, in the easiest direction": {"prefactor": "1.1e13, 1.1e13, 1.1e13, 1.0e13 (from vibrations of 6.1, 8.9 and 8.9 THz at the site, and 6.7 and 7.1 THz across the saddle)", "rev-vdW-DF2": "1.3e-5, 4.9e-2, 6.2e2, 1.2e5", "r²SCAN+rVV10": "1.3e-5, 4.9e-2, 6.2e2, 1.2e5", "RPBE": "4.0e-3, 4.9e0, 1.7e4, 1.5e6", "fastest_over_slowest": "3.2e2, 1.0e2, 27, 13"}}, "routes_in_rev-vdW-DF2": {"barrier for hopping, in the easiest direction": "Routes of this height span the whole plane. On the corrected potential one of them has 2 moves, of 1.8 and 1.8 Å, and advances by (2.5, 1.5) Å."}, "sites_and_saddles_in_rev-vdW-DF2": {"lowest site": {"nearest_neighbours_A": "3 N at 1.87, 1 H at 2.37, 2 H at 2.38, 3 Ta at 2.55", "height_over_the_clean_slab's_outermost_atom_A": -0.35, "most_displaced_atom_of_the_slab": "H, by 0.66 Å", "adatom's_Bader_charge_e": 0.52, "adatom's_Hirshfeld_moment_muB": 1.74, "cell's_moment_muB": 2.45, "change_in_the_work_function_eV": -0.19, "atoms_around_the_adatom_A": "Co 0.00 0.00 0.00; N 1.80 0.00 -0.51; N -0.90 -1.56 -0.51; N -0.90 1.56 -0.51; H -1.18 2.03 0.35; H 2.35 0.00 0.35; H -1.17 -2.03 0.35; Ta 0.87 -1.50 -1.87; Ta 0.87 1.50 -1.87; Ta -1.74 0.00 -1.87; H 1.71 -2.97 0.37; H -3.43 0.00 0.37; H 1.71 2.97 0.37; N 1.71 -2.96 -0.65; N -3.42 0.00 -0.65; N 1.71 2.96 -0.65; N 1.69 0.00 -3.36; N -0.85 -1.46 -3.36; N -0.85 1.46 -3.36; Ta 3.40 0.00 -1.93; Ta -1.70 -2.94 -1.93; Ta -1.70 2.94 -1.93"}, "saddle of the hop": {"energy_over_the_lowest_site_eV": 1.062, "nearest_neighbours_A": "2 N at 1.91, 2 H at 2.30, 1 H at 2.44, 1 Ta at 2.48", "height_over_the_clean_slab's_outermost_atom_A": 0.17, "most_displaced_atom_of_the_slab": "H, by 0.80 Å", "adatom's_Bader_charge_e": 0.57, "adatom's_Hirshfeld_moment_muB": 1.9, "cell's_moment_muB": 2.37, "change_in_the_work_function_eV": -0.08, "adatom's_rough_share_of_the_motion_along_the_path": 0.74, "atoms_around_the_adatom_A": "Co 0.00 0.00 0.00; N -1.53 0.47 -1.04; N 1.18 -1.09 -1.04; H -2.16 0.74 -0.27; H 1.74 -1.49 -0.27; H 1.23 2.11 -0.14; Ta 0.28 0.47 -2.42; N 1.13 1.93 -1.14; H -1.45 -2.52 -0.15; N -1.42 -2.48 -1.17; Ta -2.26 -1.01 -2.42; Ta 0.27 -2.47 -2.42; H -1.41 3.39 -0.16; H 3.68 0.47 -0.16; Ta -2.26 1.94 -2.44; Ta 2.83 -0.99 -2.44; N -1.42 3.40 -1.19; N 3.67 0.46 -1.19; H -3.98 -1.03 -0.16; H 1.11 -3.96 -0.16; N -1.41 0.47 -3.89; N 1.12 -0.99 -3.89; Ta 0.27 3.39 -2.43; Ta 2.81 1.92 -2.43"}, "other site 1": {"energy_over_the_lowest_site_eV": 1.022, "nearest_neighbours_A": "3 N at 2.03, 3 H at 2.31, 1 Ta at 2.42", "height_over_the_clean_slab's_outermost_atom_A": 0.15, "most_displaced_atom_of_the_slab": "H, by 0.61 Å", "adatom's_Bader_charge_e": 0.6, "adatom's_Hirshfeld_moment_muB": 1.89, "cell's_moment_muB": 2.36, "change_in_the_work_function_eV": -0.18, "atoms_around_the_adatom_A": "Co 0.00 0.00 0.00; N -1.73 0.00 -1.05; N 0.87 -1.50 -1.05; N 0.87 1.50 -1.05; H 1.15 1.99 -0.19; H 1.15 -1.99 -0.19; H -2.30 0.00 -0.19; Ta 0.00 0.00 -2.42; H -1.69 -2.94 -0.15; H -1.69 2.94 -0.15; H 3.39 0.00 -0.15; N -1.70 -2.94 -1.17; N -1.70 2.94 -1.17; N 3.40 0.00 -1.17; Ta -2.53 1.47 -2.41; Ta -2.53 -1.47 -2.42; Ta -0.01 -2.93 -2.42; Ta -0.01 2.93 -2.42; Ta 2.54 -1.45 -2.42; Ta 2.54 1.45 -2.42"}, "structure with a surface bond to H opened": {"found": "Apart from the search, by a relaxation that began with the atom inside such a bond. Here one N–H bond has gone from 1.02 to 3.14 Å, with that H 1.56 Å from the adatom. Any other method relaxed this structure.", "nearest_neighbours_A": "1 H at 1.56, 1 N at 1.85, 2 H at 2.18, 1 N at 2.30, 1 N at 2.31, 1 Ta at 2.62", "height_over_the_clean_slab's_outermost_atom_A": 0.3, "most_displaced_atom_of_the_slab": "H, by 2.22 Å, with its neighbours 1 Co at 1.56 Å", "adatom's_Hirshfeld_moment_muB": 2.06, "atoms_around_the_adatom_A": "Co 0.00 0.00 0.00; H 0.04 0.07 1.56; N 0.63 1.10 -1.34; H 0.72 -2.04 -0.27; H -2.13 -0.39 -0.27; N 0.65 -1.80 -1.28; N -1.89 -0.33 -1.28; Ta -0.21 -0.36 -2.58; H 3.18 -0.35 -0.30; H -1.90 2.58 -0.30; N 3.19 -0.36 -1.32; N -1.91 2.59 -1.32; Ta 2.31 1.11 -2.54; Ta -0.20 2.56 -2.54; H -1.90 -3.29 -0.30; Ta 2.33 -1.81 -2.56; Ta -2.74 1.12 -2.56; N -1.90 -3.28 -1.32; H 3.17 2.56 -0.30; H 0.63 4.03 -0.30; Ta -0.21 -3.28 -2.56; Ta -2.74 -1.82 -2.56"}}, "in_the_other_searches": {"r²SCAN+rVV10": {"lowest site": {"nearest_neighbours_A": "3 N at 1.88, 3 H at 2.37, 3 Ta at 2.57", "size_of_the_adatom's_moment_muB": 2.1}, "saddle of the easiest hop": {"nearest_neighbours_A": "1 N at 1.92, 1 N at 1.93, 1 H at 2.29, 1 H at 2.30, 1 H at 2.43, 1 Ta at 2.48", "size_of_the_adatom's_moment_muB": 1.93}}}, "clean_surface": {"work_function_eV": {"rev-vdW-DF2": 3.18, "r²SCAN+rVV10": 2.89, "RPBE": 2.87}, "top_layer's_d_band_centre_from_the_Fermi_level_eV": {"rev-vdW-DF2": {"Ta": 2.07}}, "largest_Hirshfeld_moment_of_an_atom_muB": {"rev-vdW-DF2": 0.0, "r²SCAN+rVV10": 0.32, "RPBE": 0.0}}, "free_atom": {"moment_muB": {"rev-vdW-DF2": 3.0, "r²SCAN+rVV10": 3.0, "RPBE": 3.0}}, "notes_on_the_results": {"doubts": ["The search's lowest site opens no bond of the surface's caps. A separate start, with the atom inside one of the surface's bonds to H, ended with one N–H bond open, 0.56 eV higher in rev-vdW-DF2. That is only a local minimum, and other such structures, which can be far lower, weren't sought.", "The search in r²SCAN+rVV10 ended with a site or path that DFT hadn't converged and that might change a barrier.", "In r²SCAN+rVV10 the routes are those of an earlier round of the search. The last round's corrected potential lost one of them, or put its site or top at a point that DFT hadn't converged, within 0.1 eV.", "For the lowest site, saddle of the hop and clean slab, the program warned in r²SCAN+rVV10 that a lower magnetic order may exist.", "The clean slab is magnetic in r²SCAN+rVV10 (up to 0.32 μB on an atom), but not in rev-vdW-DF2 and RPBE. That magnetism may be an error of the functional, which its values then carry."]}, "run_times": ["r²SCAN+rVV10 relaxation of a clean slab (108 atoms): 7,607 s on 16 vCPUs (AMD EPYC).", "rev-vdW-DF2 relaxation of a clean slab, 2 runs (108 atoms): 105 to 492 s each on 16 vCPUs (AMD EPYC).", "search for sites and paths on the learned potential PET-OMat-S v1.0.0 (109 atoms): 131 s on 8 vCPUs (Intel Xeon).", "rev-vdW-DF2 single points that steer the search in the DFT code, 3 runs (109 atoms): 237 to 327 s each on 16 vCPUs (AMD EPYC, Intel Xeon 6975P-C).", "search for sites and paths on the learned potential PET-OMat-S v1.0.0, corrected to the DFT points so far, 8 runs (109 atoms): 209 to 532 s each on 8 vCPUs (AMD EPYC, Intel Xeon).", "rev-vdW-DF2 points that settle a minimum, and its search for lower states, in the DFT code, 2 runs (109 atoms): 666 to 674 s each on 16 vCPUs (AMD EPYC).", "rev-vdW-DF2 points that settle a saddle, and its search for lower states, in the DFT code (109 atoms): 1,913 s on 16 vCPUs (AMD EPYC 9755).", "search for sites between the caps, on the learned potential PET-OMat-S v1.0.0 (109 atoms): 59 s on 16 vCPUs (AMD EPYC).", "search for sites between the caps, on the learned potential PET-MAD-S v1.6.0 (109 atoms): 76 s on 16 vCPUs (AMD EPYC).", "rev-vdW-DF2 single point of a clean slab, with the search for lower states, in the DFT code (108 atoms): 520 s on 16 vCPUs (AMD EPYC).", "rev-vdW-DF2 states of a free atom in the DFT code (1 atoms): 67 s on 8 vCPUs (AMD EPYC).", "rev-vdW-DF2 points that settle a minimum, and its search for lower states, in the DFT code (109 atoms): 119 s on one H100.", "r²SCAN+rVV10 points that settle a minimum, and its search for lower states, in the DFT code (109 atoms): 192 s on one H100.", "RPBE relaxation of a clean slab, 2 runs (108 atoms): 105 to 1,161 s each on 16 vCPUs (AMD EPYC).", "RPBE points that settle a minimum, and its search for lower states, in the DFT code (109 atoms): 46 s on one H100.", "rev-vdW-DF2 single points for the adatom's vibrations in the DFT code, 2 runs (109 atoms): 994 to 1,451 s each on 16 vCPUs (Intel Xeon, Intel Xeon 6975P-C).", "r²SCAN+rVV10 single point of a clean slab, with the search for lower states, in the DFT code (108 atoms): 3,255 s on 16 vCPUs (AMD EPYC).", "r²SCAN+rVV10 states of a free atom in the DFT code (1 atoms): 152 s on 8 vCPUs (AMD EPYC).", "r²SCAN+rVV10 points that settle a minimum, and its search for lower states, in the DFT code (109 atoms): 4,543 s on 32 vCPUs (AMD EPYC 9755).", "r²SCAN+rVV10 points that settle a saddle, and its search for lower states, in the DFT code (109 atoms): 3,109 s on 32 vCPUs (AMD EPYC 9755).", "r²SCAN+rVV10 single points that steer the search in the DFT code, 3 runs (109 atoms): 1,493 to 3,442 s each on 16 vCPUs (Intel Xeon).", "r²SCAN+rVV10 points that settle a minimum, and its search for lower states, in the DFT code, 2 runs (109 atoms): 6,095 to 13,304 s each on 16 vCPUs (Intel Xeon, Intel Xeon 6975P-C).", "r²SCAN+rVV10 points that settle a saddle, and its search for lower states, in the DFT code, 4 runs (109 atoms): 2,093 to 7,091 s each on 16 vCPUs (AMD EPYC, Intel Xeon, Intel Xeon 6975P-C).", "RPBE single point of a clean slab, with the search for lower states, in the DFT code (108 atoms): 1,010 s on 16 vCPUs (AMD EPYC).", "RPBE states of a free atom in the DFT code (1 atoms): 26 s on 8 vCPUs (AMD EPYC).", "RPBE points that settle a minimum, and its search for lower states, in the DFT code (109 atoms): 1,517 s on 16 vCPUs (Intel Xeon).", "RPBE points that settle a saddle, and its search for lower states, in the DFT code (109 atoms): 2,291 s on 16 vCPUs (Intel Xeon 6975P-C)."]}